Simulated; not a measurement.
{"formula": "Tl", "space_group": "P6_3/mmc", "property": "relaxed structure and ground state", "method": {"name": "RPBE", "program": "dft", "in_general": "The crystal is relaxed with density functional theory in a plane-wave PAW code, using RPBE, a GGA functional, with spin. DFT starts from a learned potential's guess (PET-MAD or PET-OMat) where that lies near the starting structure, and from the starting structure too where the guess goes far. A few collinear magnetic orders are tried wherever a moment survives, and the relaxation keeps the starting symmetry unless such an order lowers it. All this is at 0 K, for perfectly ordered crystals, without zero-point energy, spin–orbit coupling, a Hubbard U or long-range dispersion forces."}, "structure": {"cell": {"a": 3.683, "c": 5.734}, "sites": [["Tl", "2c", "1/3", "2/3", 0.25]], "relaxed_in": "RPBE", "starting_structure": "a measured one from the Crystallography Open Database", "before_relaxation": {"space_group": "P6_3/mmc", "cell": {"a": 3.456, "c": 5.525}, "sites": [["Tl", "2c", "1/3", "2/3", 0.25]]}}, "values": {"volume_Å3_per_atom": 33.68, "density_g_per_cm3": 10.08, "formation_energy_eV_per_atom": 0.0, "band_gap_eV": 0.0, "magnetic_order": "none"}, "measured": ["Measured at 297 K: a = 3.456 Å and c = 5.525 Å (Wyckoff, Crystal Structures, volume 1, 1963; COD 9008519). The relaxed volume is 17.9% larger."], "notes_on_the_results": {"notes": ["Relaxed Tl: space group P6_3/mmc, 2 atoms in the primitive cell, 33.68 Å³ per atom, 10.08 g/cm³", "Neighbours: Tl has 12 Tl (6 at 3.57 and 6 at 3.68 Å) [anticuboctahedron].", "Formation energy: 0.000 eV per atom, from hcp Tl (space group P6_3/mmc).", "Magnetism: no moments survive from a start with parallel spins.", "Band gap (RPBE): none, so it is a metal. The density of states at the Fermi level, averaged over about 0.1 eV, is 0.47 per eV per atom."]}, "run_times": {"this_calculation": ["RPBE single point (2 atoms, 196 k-points, spin-polarised): 3 s on 4 vCPUs (AMD EPYC).", "RPBE relaxation, 2 runs (2 atoms): 12 s (3,888 k-points, 5 steps) and 23 s (1,764 k-points, 9 steps) on 4 vCPUs (AMD EPYC).", "RPBE single point with band energies (2 atoms, 847 k-points, bands at 259 k-points): 3 s on 4 vCPUs (AMD EPYC).", "Together these used 2.7 vCPU-minutes."]}}